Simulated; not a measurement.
{"formula": "TlCrRuO6", "space_group": "P312", "property": "magnetic ground state among collinear orders", "method": {"name": "r²SCAN", "program": "dft", "known_error": "On insulators without a U in our tests, it told rightly whether a magnet has a net moment or is an antiferromagnet in 124 of 135, missed measured ordered moments by 0.4 μB on average, and gave an order to 9 of 22 that really have none. Its competing phases and elements may have used any of our builds. Put on one zero, their energies agreed within 0.13 meV per atom in nine of ten, but about one magnetic run in fifty ended in another state."}, "notes": ["The moments are spins alone, and a site's is that within a sphere whose radius is about 0.4 of its atom's shortest bond. That holds only a third to three quarters of a 4d or 5d ion's spin.", "The values with spin–orbit coupling rest on a further run, with no atom moved and the spins started along c. All the others leave it out.", "The magnetic orders were compared without spin–orbit coupling, which is strong on Ru, and can change which is lowest."], "caution": "Some of these results are doubtful; see the notes after them.", "structure": {"cell": {"a": 5.065, "c": 4.73}, "sites": [["Tl", "1a", 0, 0, 0], ["Cr", "1d", "1/3", "2/3", 0.5], ["Ru", "1f", "2/3", "1/3", 0.5], ["O", "6l", 0.3653, -0.0057, 0.7214]], "relaxed_in": "r²SCAN", "starting_structure": "a calculated one from the Alexandria database"}, "values": {"magnetic_order": "antiferromagnetic", "kind_of_order_is_decided_in_this_method": false, "net_moment_μB_per_formula_unit": 0.0, "site_moments_μB": {"Cr": [1.58, -1.58], "Ru": [1.4, -1.4], "O": [0.14, -0.14, 0.0]}, "with_spin_orbit": {"sizes_of_spin_moments_μB": {"Cr": 1.58, "Ru": 1.4}}, "without_it_on_the_same_k_points": {"sizes_of_spin_moments_μB": {"Cr": 1.58, "Ru": 1.4}}, "list_of_orders": [{"order": "the ground state's order (spins opposed in 1/3 of the Cr–Ru pairs at 2.93 Å and all of the Cr–Cr pairs at 4.71 Å)", "energy_meV_per_magnetic_atom": -59}, {"order": "spins opposed in 2/3 of the Cr–Ru pairs at 2.93 Å and all of the Cr–Cr pairs at 4.71 Å", "energy_meV_per_magnetic_atom": -55}, {"order": "spins opposed in 2/3 of the Cr–Ru pairs at 2.93 Å and none of the Cr–Cr pairs at 4.71 Å", "energy_meV_per_magnetic_atom": -53}, {"order": "Cr opposed to Ru (spins opposed in all of the Cr–Ru pairs at 2.93 Å and none of the Cr–Cr pairs at 4.71 Å)", "energy_meV_per_magnetic_atom": -14.3}, {"order": "parallel spins", "energy_meV_per_magnetic_atom": 0}]}, "ground_state": {"method": "r²SCAN", "program": "dft", "energy_above_hull_meV_per_atom": 76}, "notes_on_the_results": {"notes": ["By their coarse meshes of k-points, the list's energies can be several meV off.", "The magnetic order is undecided, since the states that were compared may fill their orbitals differently. The values are for the one that ends lowest. Spins are opposed in 1/3 of the Cr–Ru pairs at 2.92 Å. The spins form (101) layers 1.1 to 2.1 Å apart, two up and two down.", "This is the lowest state found from 20 collinear starts. The list's distances and energies, per Cr or Ru atom, are from rougher runs with fewer k-points, on the structure to which parallel spins first relaxed. With the two compared states relaxed and with the full k-points, this state lies 66 meV per Cr or Ru atom below parallel spins. The list leaves out further states, from −49 up. In the list, the states at −55, −53, −14.3 and 0 are metals.", "The starting structure's symmetry leaves electrons in a partly filled degenerate level, which this order's lower symmetry splits. Parallel spins weren't found with it split alike, so the difference between the two isn't a coupling of spins alone.", "In its magnetic order, a distortion strains the crystal by up to 0.9% and shifts atoms by up to 0.04 Å, which is averaged out in the structure that is given. Before that averaging, Cr has 6 O (2 at 1.84, 2 at 1.92 and 2 at 1.94 Å); Ru has 6 O (2 at 1.92, 2 at 1.93 and 2 at 1.96 Å).", "Without a U, the gap in r²SCAN of a compound with moments on an open d shell can be several times too narrow."]}}